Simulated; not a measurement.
{"formula": "PtC10N2H10Cl2", "space_group": "P-1", "property": "effective masses", "method": {"name": "r²SCAN+rVV10 without spin–orbit coupling or phonons, as the bare bands' conductivity masses, averaged over each edge's carriers at 300 K", "program": "The DFT code and BoltzTraP2 26.3.1"}, "notes": ["A carrier's mass is the harmonic mean over directions.", "The distance to the next band is the least at one k-point, among the states within 0.1 eV of the edge.", "A density-of-states mass gives the effective density of states at 300 K, and can lie under the conductivity mass where a band isn't parabolic.", "Spin–orbit coupling on its heavy atoms can change the masses markedly.", "Values are capped at 50 mₑ. A heavier mass is only rough, and the interpolation's noise can make it far too light.", "Coordinates of k are in the reciprocal axes of the conventional cell.", "The remaining notes are on the crystal's structure and ground state.", "In a crystal of molecules, the gap in r²SCAN+rVV10 was typically 35 to 45% narrower than by G₀W₀ in our tests.", "With spin–orbit coupling a gap in r²SCAN+rVV10 is usually too narrow, so it needn't be nearer the real one than the gap without."], "caution": "Some of these results are doubtful; see the notes after them.", "structure": {"cell": {"a": 5.429, "b": 6.758, "c": 7.6, "alpha": 80.54, "beta": 85.25, "gamma": 90.87}, "sites": [["N", "2i", 0.2397, 0.8594, 0.8495], ["H", "2i", 0.0413, 0.9263, 0.6293], ["H", "2i", 0.2313, 0.3874, 0.1209], ["H", "2i", 0.2882, 0.3914, 0.4444], ["H", "2i", 0.3345, 0.7671, 0.4294], ["H", "2i", 0.458, 0.7778, 0.0586], ["Pt", "1a", 0, 0, 0], ["C", "2i", 0.2056, 0.855, 0.6767], ["C", "2i", 0.3706, 0.766, 0.5677], ["C", "2i", 0.3886, 0.3192, 0.1829], ["C", "2i", 0.422, 0.3226, 0.3613], ["C", "2i", 0.4391, 0.7727, 0.9189], ["Cl", "2i", 0.0564, 0.2887, 0.7894]], "relaxed_in": "r²SCAN+rVV10", "starting_structure": "a measured one from the Crystallography Open Database"}, "values": {"electron_mass_mₑ": 1.4, "electron_masses_by_direction_mₑ": {"at 27° from the normal to the bc plane": 0.78, "at 5° from [01−1]": 1.9, "at 13° from [111]": 2.5}, "electron_density_of_states_mass_mₑ": 1.5, "effective_density_of_conduction_states_at_300_K_per_cm3": 4.5e+19, "conduction_bottom_at": "zone-boundary point k = (0, 0.5, 0)", "distance_to_the_next_conduction_band_eV": 0.5, "hole_mass_mₑ": "over 50", "hole_masses_by_direction_mₑ": {"at 16° from the normal to the ac plane": "over 50", "at 2° from [101]": "over 50", "at 26° from [10−1]": "over 50"}, "hole_density_of_states_mass_mₑ": 27, "effective_density_of_valence_states_at_300_K_per_cm3": 3.6e+21, "valence_top_at": "near k = (−0.39, 0.52, 0.19)", "distance_to_the_next_valence_band_eV": 0.29}, "ground_state": {"method": "r²SCAN+rVV10", "program": "dft", "energy_above_hull_meV_per_atom": 236, "magnetic_order": "none"}, "notes_on_the_results": {"notes": ["The valence band comes within 0.02 eV of its top at the zone-boundary point k = (0, 0.5, 0) too.", "Holes, whose edge lies at a point near k = (−0.39, 0.52, 0.19): 54 mₑ at 16° from the normal to the ac plane, 80 at 2° from [101] and 420 at 26° from [10−1], with a harmonic mean of 89. Their band comes within 0.02 eV of that edge at the zone-boundary point k = (0, 0.5, 0), where the gap counts as direct. Their density-of-states mass, with all bands and valleys, is 27.3 mₑ. At the edge's own wavevector, the next band lies 0.39 eV lower. Among the states within 0.1 eV of the edge, that vertical distance falls to about 0.29 eV."], "on_the_method": {"known_error": "We have no test on crystals of molecules or on bands as narrow as its holes', whose masses depend strongly on the functional, and whose real carriers often hop as small polarons."}}, "run_times": {"this_property": ["r²SCAN+rVV10 single point with band energies, 6 runs (25 atoms, 36 k-points): from 7 s (bands at 1 k-point) to 16 s (bands at 320 k-points) on 16 vCPUs (AMD EPYC), summing to 67 s.", "BoltzTraP2, band interpolation and Boltzmann transport (25 atoms, 4 bands, 622 irreducible k-points): 7 s on 4 vCPUs (Intel Xeon).", "Together these used 18 vCPU-minutes."]}}